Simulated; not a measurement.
{"formula": "SrZnSi", "space_group": "C2/m", "property": "plasma frequency and Fermi velocity", "method": {"name": "r²SCAN", "program": "The DFT code and BoltzTraP2 26.3.1", "known_error": "In our tests on 28 metals, its plasma frequencies missed the measured ones by 13% in the median and were mostly too high, most of all in the magnets Fe and FeSn, at 1.7 and 2.6 times the measured."}, "notes": ["BoltzTraP2 interpolated the bands from 1132 irreducible k-points. The sums over the Fermi surface are at 300 K, without spin–orbit coupling. The plasma frequency is Drude's, unscreened. All electrons are taken to have one mean free path λ, which isn't calculated. Correlations that make electrons heavier are left out."], "caution": "The crystal's structure or ground state is in some doubt; see the notes after the results.", "values": {"plasma_frequency_eV": 2.05, "rms_fermi_velocity_1e5_m_per_s": 5.02, "resistivity_times_mean_free_path_1e-16_ohm_m2": 62.2, "lowest_plasma_frequency_eV": 1.81, "highest_plasma_frequency_eV": 2.18, "resistivity_times_mean_free_path_along_best_axis_1e-16_ohm_m2": 55.1, "resistivity_times_mean_free_path_along_worst_axis_1e-16_ohm_m2": 83.0}, "structure": {"cell": {"a": 10.852, "b": 4.568, "c": 7.611, "beta": 135.62}, "sites": [["Sr", "4i", 0.0486, 0, 0.2955], ["Zn", "4i", 0.3327, 0, 0.9059], ["Si", "4i", 0.3479, 0, 0.2891]], "relaxed_in": "r²SCAN", "starting_structure": "a guess, made by putting other elements into a known structure and scaling its cell"}, "ground_state": {"method": "r²SCAN", "program": "dft", "energy_above_hull_meV_per_atom": 134, "magnetic_order": "none"}, "notes_on_the_results": {"notes": ["The plasma frequency is 2.18 eV at 12° from the normal to the bc plane, 2.13 along b and 1.81 at 12° from c, with a root mean square of 2.05. On their own k-mesh, these sums have 0.14 states per eV and atom at the Fermi level.", "The resistivity times λ is 55.1 × 10⁻¹⁶ Ω m² normal to the bc plane, 55.6 along b and 83.0 along c, with a harmonic mean of 62.2.", "The remaining notes are on the crystal's structure and ground state.", "The crystal lies 134 meV per atom above another structure of this formula, one from the Materials Project in space group P6_3/mmc."]}, "run_times": {"this_property": ["r²SCAN single point with band energies (6 atoms, 360 k-points, bands at 163 k-points): 42 s on 4 vCPUs (Intel Xeon).", "r²SCAN single point with band energies, 4 runs (6 atoms, 360 k-points): from 10 s (bands at 440 k-points) to 19 s (bands at 320 k-points) on 16 vCPUs (Intel Xeon), summing to 57 s.", "BoltzTraP2, band interpolation and Boltzmann transport, 3 runs (6 atoms, 3 bands): from 3 s (163 irreducible k-points) to 6 s (1,132 irreducible k-points) on 4 vCPUs (Intel Xeon), summing to 12 s.", "Together these used 19 vCPU-minutes."]}}